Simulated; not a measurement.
{"formula": "Ir2FeAl", "space_group": "P4/mmm", "property": "electric field gradients and quadrupole couplings", "method": {"name": "r²SCAN", "program": "dft", "known_error": "These runs use the DFT code's usual PAW data, as the ground state did."}, "notes": ["The gradients are for atoms at rest. Vzz is the tensor's principal value of largest size. A coupling is the size of eQVzz/h, for the isotope's tabulated quadrupole moment Q (Stone, IAEA, INDC(NDS)-0833, 2021).", "Spin–orbit coupling is left out, which can move the gradients at and beside Ir. In our tests it moved some heavy elements' by next to nothing, and Bi's in Bi₂Se₃ by over half.", "The gradients are those of the magnetic state, whose order, uneven filling of the orbitals or slight distortion can give a site a gradient or an asymmetry that the structure's symmetry forbids. Where it makes a site's atoms differ, the largest is given. An NQR line leaves out the hyperfine field of that order, which would split it.", "The remaining notes are on the crystal's structure and ground state.", "r²SCAN puts the magnetic metals Cr, Fe and Co too low in energy beside many of their compounds, so one that has been made can seem unstable, most of all where that element is among its competing phases.", "r²SCAN can give a metal moments that are too large, or that the real one lacks, and can choose the wrong order."], "caution": "Some of these results are doubtful; see the notes after them.", "values": {"sites": {"Ir": {"Vzz_1e21_V_per_m2": 1.35, "asymmetry": 0.0, "Vzz_axis": "along c", "isotope": "191Ir", "quadrupole_coupling_size_MHz": 26.6, "highest_NQR_line_MHz": 13.3}, "Fe": {"Vzz_1e21_V_per_m2": -0.7, "asymmetry": 0.0}, "Al": {"Vzz_1e21_V_per_m2": -0.45, "asymmetry": 0.0, "isotope": "27Al", "quadrupole_coupling_size_MHz": 1.61, "highest_NQR_line_MHz": 0.484}}}, "structure": {"cell": {"a": 2.996, "c": 6.018}, "sites": [["Ir", "2g", 0, 0, 0.2523], ["Fe", "1c", 0.5, 0.5, 0], ["Al", "1d", 0.5, 0.5, 0.5]], "relaxed_in": "r²SCAN", "starting_structure": "a calculated one from the Alexandria database"}, "ground_state": {"method": "r²SCAN", "program": "dft", "energy_above_hull_meV_per_atom": 29, "magnetic_order": "ferromagnetic"}, "notes_on_the_results": {"notes": ["By Löwdin's projections in the DFT code, Ir's d orbitals hold 8.18 electrons, and dxy + dx²−y² − (dxz + dyz)/2 − dz² is 0.00, with z along the axis of Vzz. These counts move charge from anions to cations, so they compare only between sites with like neighbours, and to about 0.03 electron. A positive imbalance makes Vzz more positive, but uneven p orbitals, which aren't counted, often outweigh it.", "The gradient at Ir is less sure than the known error says.", "At Fe and Al, a coarser mesh of k-points may change the gradient by up to a quarter, or by 0.04 × 10²¹ V/m² where it is small.", "The remaining notes are on the crystal's structure and ground state.", "The crystal lies 29 meV per atom above another structure of this formula, one from our own calculations in space group P4/mmm too but with its atoms arranged differently."]}, "run_times": {"this_property": ["r²SCAN single point with electric field gradients (4 atoms, 17,576 k-points, spin-polarised): 1.8 min on 16 vCPUs (Intel Xeon).", "r²SCAN single point with electric field gradients on a coarser k-mesh as a check (4 atoms, 7,056 k-points, spin-polarised): 63 s on 4 vCPUs (Intel Xeon).", "r²SCAN single point (4 atoms, 3,872 k-points, spin-polarised): 1.8 min on 4 vCPUs (Intel Xeon).", "Together these used 40 vCPU-minutes."]}}